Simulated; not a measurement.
{"material": "amorphous Ti₀.₈Si₀.₂O₁.₇₁N₀.₁₉ on GaN", "family": "amorphous insulators on GaN and silicon carbide", "design": {"channel": "GaN", "host": "Ti", "guest": "Si", "share": 0.2, "nitrogen": 0.1}, "what": "band alignment of amorphous Ti₀.₈Si₀.₂O₁.₇₁N₀.₁₉ on GaN(0001)", "method": "The line-up is the mean of 10 stacks in r²SCAN, and the insulator's edges are the median of 6 vibrating cells in dielectric-dependent PBE0. All were quenched with the learned potential PET-MAD. The channel's edges are HSE06's, with spin–orbit coupling. The code is our DFT code, but for the channel's lattice and spin–orbit shift and the permittivity, which are VASP's. The interfaces are abrupt, with no interlayer. A stack has a gap if r²SCAN gives it over 0.3 eV at its one k-point. The others are averaged in, and the barriers are unsound if they are the majority. VASP is version 6.6.1, in our patched build r9 for the channel, and our patched build r10 for the permittivity. Stacks and cells of the glass are tested by their structures, with limits of our own, and those that fail are left out of the means. A stack fails if no chain of bonds leads through its insulator, if it holds a molecule of N₂, or if it partly crystallised. A cell of the glass fails for either of the last two reasons, and also counts as partly crystallised if neighbouring cations' bond-order vectors q₆ overlap by over 0.5 on average. One with a bond between two anions is also run in r²SCAN on 2×2×2 k-points, and fails unless it has a gap of at least 0.5 eV there. Any that fail several tests are counted under only one. The method's own check against measurements was made without these tests. In 1 of the 6 cells of the glass that count, the relaxation stopped with a force of over 0.1 eV/Å left. The largest is 0.53 eV/Å. In 5 of the 6 cells of the glass that count, the conduction edge passes over a different number of empty levels in the snapshot than at rest, so its shift with the vibrations is partly a change of level. PET-MAD gives forces in two ways, as the gradient of its energy and by a quicker direct prediction, which needn't agree with it. The glass alone was quenched with the gradient. The stacks, and the glasses in the method's own check against measurements, were quenched with the direct forces. On average, the middles of the stacks' films are 95% as dense as the glass. The optical permittivity is from r²SCAN in VASP.", "check_against_measurements": {"summary": "Barriers for holes were compared with 18 photoemission values from three groups, mostly of simple oxides on GaN. A change of insulator within one group's values was 0.63 eV off, against 1.03 eV for predicting no change, but among the metal oxides alone it was hardly better than predicting no change. Barriers for electrons failed the same check (1.6 eV off, no better than no change), and oxynitrides, the interface's own dipole and the other properties are unchecked.", "properties": {"barrier for holes": {"bar": "missed, with an error in a change of 0.63 eV, where 0.5 was allowed and predicting no change gives 1.03", "least_change_taken_as_resolved": "0.65 eV"}}, "failed": {"barrier for electrons": "an error in a change of 1.63 eV, against a bar of 0.50 and 1.60 for predicting no change"}}, "known_limit": "Against 12 measured cases on GaN and SiC, ten of this method's conduction edges were within about 0.8 eV, as often high as low. MgO's was about 3 eV too low, and that of an oxide of Al and Ti 1.5 eV too high. So a change in the barrier for electrons between insulators was no better than predicting none.", "caveats": ["By our own rule, a cell is partly crystallised if its cations' strongest Bragg peak is over half a perfect crystal's. Glassy ones have 0.15 to 0.4 of it, and some lie between.", "The hybrid's gaps of these glasses can miss those of real films by about 2 eV either way. Silica's is 9.9 eV against a measured 8.9 (Afanas'ev and Stesmans, 2000), and MgO's barriers on GaN are 2.3 eV for holes and 0.1 for electrons, against a measured 1.2 and 2.8 (Supardan and colleagues, 2019)."], "against_photoemission": "This very pair wasn't compared. In the check's TiO₂ on GaN, the insulator's conduction edge over the channel's valence edge is 0.53 eV above one group's measured value, and the barrier for holes is 0.34 eV above one group's measured value. Nitrogen moves the valence edge, and this design may miss by another amount.", "percent_of_stacks_with_a_gap": 100.0, "channel_gap_ev": 3.154, "values": {"electron_barrier_ev": 0.851, "hole_barrier_ev": 0.68, "insulator_gap_ev": 4.685, "density_g_cm3": 2.938, "optical_permittivity": 4.017}, "standard_errors_of_sampling": {"electron_barrier_ev": 0.108, "hole_barrier_ev": 0.114, "insulator_gap_ev": 0.11, "density_g_cm3": 0.032, "optical_permittivity": 0.068}, "tests_of_the_structures": {"stacks": {"calculated": 10, "passed": 10}, "cells_of_the_glass": {"calculated": 6, "passed": 6}}, "definitions": "The barrier for holes is the channel's valence edge less the insulator's, and that for electrons is the insulator's conduction edge less the channel's. By our own rule, the glass's valence edge passes over one filled level for every 20 anions, which in oxides usually puts it 0.2 to 0.7 eV under the highest, and with nitrogen can put it further. Its conduction edge passes over up to as many empty levels that are spread over fewer than ten atoms.", "run_times": ["r²SCAN and HSE06 on the channel's crystal in our DFT code (4 atoms): 11 s on 16 vCPUs (Intel Xeon).", "melt and quench of the insulator on the channel with PET-MAD, 10 runs (290 atoms): 901 to 2,071 s each on 16 vCPUs (AMD EPYC, Intel Xeon).", "r²SCAN relaxation of the stack in our DFT code, 10 runs (380 atoms): 364 to 764 s each on 16 vCPUs (AMD EPYC).", "melt, quench and vibrations of the glass with PET-MAD, on its energy's gradient, 6 runs (102 atoms): 2,100 to 6,416 s each on 4 vCPUs (AMD EPYC, Intel Xeon).", "r²SCAN relaxation of the glass in our DFT code, 6 runs (102 atoms): 145 to 628 s each on 16 vCPUs (AMD EPYC, Intel Xeon).", "levels of the glass in our DFT code, once with HSE06 and twice with dielectric-dependent PBE0, 6 runs (102 atoms): 297 to 388 s each on 16 vCPUs (AMD EPYC)."]}